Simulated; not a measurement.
{"formula": "CdP2", "space_group": "Pna2_1", "property": "Bader charges", "method": {"name": "r²SCAN, with Bader's analysis of the density", "program": "our DFT code", "known_error": "In our tests on over 100 crystals, our DFT code's and VASP's mean charges of an element differed by 0.01 e in the median, and by about 0.3 e at most, in perchlorates, where our DFT code's match a calculation with all the electrons."}, "notes": ["A Bader charge is not an oxidation state: in a salt it's usually smaller, and in an alloy it also counts how the atoms share the space.", "Our own script averages the atoms' charges, and gives any maximum of the density on a bond between two like atoms of a non-metal or metalloid to those atoms.", "The remaining notes are on the crystal's structure and ground state.", "The gap in r²SCAN is typically 20 to 30% too narrow, by our tests."], "structure": {"cell": {"a": 9.932, "b": 5.434, "c": 5.202}, "sites": [["Cd", "4a", 0.1521, 0.101, 0], ["P", "4a", 0.0065, 0.7259, 0.1488], ["P", "4a", 0.1201, 0.441, 0.3456]], "relaxed_in": "r²SCAN", "starting_structure": "a measured one from the Crystallography Open Database"}, "values": {"mean_charges_e": {"Cd": 0.64, "P": -0.32}, "mean_basin_volumes_Å3": {"Cd": 22.9, "P": 23.6}}, "ground_state": {"method": "r²SCAN", "program": "our DFT code", "energy_above_hull_meV_per_atom": 0, "magnetic_order": "none"}, "run_times": {"this_property": ["Our DFT code, r²SCAN single point with Bader charges (12 atoms, 144 k-points): 15 s on 4 vCPUs (AMD EPYC)."]}}